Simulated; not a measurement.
{"title": "Selective deposition: a molecule's loss from a full layer of OctSH [1-octanethiol] on bare Ru(0001), by heat", "notation": "A star marks what is bound to the surface. Where an atom or a bond is called the face's, it may be the layer's.", "scope": "Only a few sorts of loss were searched, and “the by-product” is whatever leaves the layer. The molecule's going back as it came isn't among them. What a scission leaves on the metal wasn't followed further. No other isomer of what leaves was searched.", "series": [{"series": "Selective deposition: a molecule's loss from a layer of OctSH [1-octanethiol] on each surface, by heat", "what_changes": "the surface"}, {"series": "Selective deposition: a molecule's loss from a layer of each inhibitor on bare Ru(0001), by heat", "what_changes": "the inhibitor"}], "method": {"slab": "The slab was cut from the bulk crystal, with 4 atomic layers. The lowest 2 are held at the bulk's places. Its pattern was then repeated in a wider cell. It carries a layer of C₈H₁₇S from OctSH, held by S–Ru bonds (OctSH → C₈H₁₇S* + ½ H₂), with 9 in the cell, or 5.7 per nm². Learned potentials proposed that packing, and it's full by our own criterion. For each sort of loss up to three molecules were tried, from the half that the potential finds better held (or the nearest pairs, for a disulfide), and the easiest is given. A weaker one may go sooner, and the last ones later. For this record DFT relaxed all but the 50 held atoms of the slab's 334 (Ru₁₀₀C₇₂H₁₅₃S₉), in a periodic cell of 13.49 by 13.49 Å at 120° (1.57 nm²) that is 35 Å high.", "dft": "Plane-wave PAW DFT, with a cutoff of 510 eV (around which the plane waves fade out), a 2×2 mesh of k-points shifted from Γ by 0.5 and 0.5 of a step, Gaussian smearing of 0.2 eV and a dipole correction. Each gas is one molecule in a box, at the same cutoff. Structures were converged on r²SCAN+rVV10's own forces, to 0.03 eV/Å unless a doubt says otherwise, by our optimiser, in which a learned potential only chooses the next point. Each energy is then a single point with a search for lower electronic states, magnetic ones included. The values in optB88-vdW, rev-vdW-DF2 and RPBE are such single points on r²SCAN+rVV10's structures, and not those methods' own minima or saddles. RPBE has no dispersion term, so can put a state that dispersion binds, as it does a large adsorbed molecule, far too high.", "search_for_reactions": "The sorts of reaction were chosen by rule, from the molecule's groups and the face's sites. Each was searched with the potential PET-MAD (PET-MAD-S 1.6, learned from r²SCAN without spin), with D3(BJ) added, from many conformers at a few sites of each kind, by climbing from half-made bonds and by driving them. DFT followed the likeliest paths of the likeliest sorts, going by their tops and by how firmly their products are held. A product is its own path's, and a lower one may lie at another site. A saddle has a negative curvature in DFT, and was followed down on both sides. No barrier was searched for between the layer and a path's own start. A lower path, or another reaction altogether, may exist.", "warnings": "The optimiser's points go through the program's interface for dynamics, which can warn of a trajectory's energy whenever the search jumps to an unrelated structure. A real change of electronic state at a given structure shows against its single point, and is then listed as a doubt.", "states": "All of these are r²SCAN+rVV10's, unless a key names another method. An atom's number is its place in the cell, and a bonded neighbour is any atom within about 1.3 times the sum of the covalent radii, which at a saddle can be a mere contact. Energies count from the surface before the step, with any arriving gas far away. An imaginary wavenumber is from DFT's curvature along a direction that the optimiser's model gave, so its size is a lower limit. The dipole is the whole cell's, and is positive where its positive end is on top. Lists of vibrations hold the other atoms still, and so can give a smaller imaginary one. Positions are those of the molecule and the atoms that hold it, with the vacuum along +z."}, "known_errors": ["This method's transition states missed our check against measurements: r²SCAN+rVV10 put 18 of 19, mostly of small molecules on silicon and metals, lower against the gas than experiments do, and was off by 0.38 eV on average (76% of their mean size, or 3.7 decades in a rate at 250 °C), and rev-vdW-DF2 by 0.30 eV (59%). A second check judged r²SCAN+rVV10's mean errors by pass marks that we fixed beforehand. Its measurements are mostly of small molecules, and its desorptions mostly of weakly bound ones, near 200 K. The 55 free-energy barriers to desorption from metals were 22% off, mostly too high, which passes, but is no better than guessing one value for all (rev-vdW-DF2 was 30% off, mostly too low, and misses). Without Au and Ag r²SCAN+rVV10's error is 32%, which would miss. The 31 on bare oxides and graphite were 18% off, which passes (rev-vdW-DF2 was 29% off, and misses). The 20 prefactors of desorption were 1.5 decades off, mostly too high, which only just passes, but is no better than guessing one value for all. The 16 free-energy barriers to a first reaction on metals were 26% off, mostly too low, which misses (rev-vdW-DF2 was 26% off, mostly too low, and misses). The 14 free-energy barriers to a layer's decomposition on metals were 51% off, mostly too high, which misses, and is no better than guessing one value for all (rev-vdW-DF2 was 50% off, and misses). The worst was four times too high, in a perfect layer that left its fragments no free site, and 3 more layers gave no value. The 10 chances that a precursor reacts at a collision were 4.2 decades off, too high in 8, which misses, and is no better than guessing one value for all (rev-vdW-DF2 was 4.0 decades off, too high in 8, and misses). About half of those references are our estimates from the dose that saturates a face, whereas the calculation is for its best site. The 12 chances that H₂ or CH₄ reacts at a collision with a metal were 1.6 decades off, too high in 12, which passes (rev-vdW-DF2 was 1.0 decades off, too high in 10, and passes). The 43 full layers' densities were 27% off, which misses. On metals the outcome was right for 42 of 43 molecules that react on heating, and 18 of 27 that leave whole, which misses. Another 5 of its slowest cases hadn't ended. No rate was checked for a precursor of Mo, Ru or Hf, on a native oxide, or for any precursor on a layer.", "Outside the rates, energies are electronic ones, extrapolated to no smearing, with no zero-point, thermal or entropy terms and no spin–orbit coupling. They hold for this slab and coverage, and the slab's size wasn't varied for this case.", "The layer is one small, perfect patch, and its neighbours' rearranging adds noise to every energy. A molecule beside a gap, a step or an earlier loss may go much sooner. One that has made further bonds to the face or to its neighbours, which this layer leaves out, may go much later.", "These are calculated steps on ideal slabs, and no forecast of whether or where a film grows, even where the methods agree. A rule that we built on such steps called 22 of 50 published cases of selective deposition rightly (44%), where always saying “no selectivity” gets 25."], "doubts": ["Some of these results are doubtful; see the notes after them."], "reactions": [{"sort": "S–C scission", "equation": "C₈H₁₇S* → C₈H₁₇* + S*", "reacting_bonds": {"where_the_path's_search_began": "with the C brought to a Ru atom bonded to nine Ru and one S, for the second molecule that was tried", "bonds_to_break": ["S161–C160"], "pairs_that_the_search_drew_together": ["C160–Ru99"]}, "outcome": "One saddle was found on the path.", "values": [{"quantity": "energy of the highest saddle, from the surface before it", "eV": {"r²SCAN+rVV10": 0.79, "optB88-vdW": 0.69, "rev-vdW-DF2": 0.69, "RPBE": 0.85}, "agreement": "The slab's 3 methods with dispersion agree on the sign, and span 0.10 eV, or 13% of r²SCAN+rVV10's value. RPBE, without dispersion, has the same sign as r²SCAN+rVV10."}, {"quantity": "reaction energy with all the products on the surface, from the surface before it", "eV": {"r²SCAN+rVV10": 0.49, "optB88-vdW": 0.37, "rev-vdW-DF2": 0.42, "RPBE": 0.68}, "agreement": "The slab's 3 methods with dispersion agree on the sign, and span 0.12 eV, or 24% of r²SCAN+rVV10's value. RPBE, without dispersion, has the same sign as r²SCAN+rVV10."}], "states": [{"state": "the path's start", "is": "a minimum", "energy_eV": 0.0, "lengths_Å": {"S161–C160": 1.86, "C160–Ru99": 3.43}}, {"state": "the saddle", "is": "a saddle", "energy_eV": 0.79, "lengths_Å": {"S161–C160": 2.48, "C160–Ru99": 2.8}, "imaginary_wavenumber_per_cm": 139, "bonded_neighbours_Å": {"Ru99": "S161 2.30, 9 Ru at 2.65 to 2.76", "C160": "H177 1.09, H178 1.09, C159 1.51", "S161": "Ru98 2.25, Ru94 2.28, Ru99 2.30"}, "bader_charges_e": {"Ru99": 0.12, "C160": -0.14, "S161": -0.43}, "work_function_eV": 2.83, "dipole_e_Å": 2.0}, {"state": "the path's end", "is": "a minimum", "energy_eV": 0.49, "lengths_Å": {"S161–C160": 2.84, "C160–Ru99": 2.26}, "bonded_neighbours_Å": {"Ru99": "S161 2.26, C160 2.26, 9 Ru at 2.67 to 3.13", "C160": "H177 1.09, H178 1.09, C159 1.53, Ru99 2.26", "S161": "Ru98 2.21, Ru99 2.26, Ru94 2.29"}, "bader_charges_e": {"Ru99": 0.24, "C160": -0.17, "S161": -0.44}, "work_function_eV": 2.93, "dipole_e_Å": 1.91, "other_bonds_since_the_reactants": "Ru73–Ru99 parted"}], "vibrations_at_its_top": {"method": "r²SCAN+rVV10, harmonic, with imaginary wavenumbers written as negative", "moving_atoms": "CH2RuS", "zero_point_energy_less_the_reactants_eV": -0.07, "wavenumbers_per_cm": [3169, 3075, 1428, 1033, 888, 694, 586, 404, 297, 278, 248, 226, 166, 143, -54]}, "positions_Å": {"the saddle": "Ru94 0.02 7.79 12.50; Ru98 1.33 10.12 12.27; Ru99 -1.38 10.14 12.53; C159 -1.07 9.99 16.54; C160 -1.89 10.10 15.28; S161 0.17 9.43 14.08; H177 -2.34 11.07 15.09; H178 -2.58 9.28 15.11", "the path's end": "Ru94 0.02 7.80 12.49; Ru98 1.32 10.12 12.24; Ru99 -1.43 10.15 12.91; C159 -1.31 10.06 16.28; C160 -2.21 10.19 15.04; S161 0.34 9.40 14.09; H177 -2.77 11.13 15.08; H178 -2.93 9.37 15.02"}}, {"sort": "loss of an alkene", "equation": "C₈H₁₇S* → C₈H₁₆ + SH*", "reacting_bonds": {"where_the_path's_search_began": "with a hydrogen going to an S atom bonded to one C and three Ru, for the second molecule that was tried", "bonds_to_form": ["H175–S161"], "bonds_to_break": ["S161–C160", "C159–H175"]}, "outcome": "One saddle was found on the path.", "values": [{"quantity": "energy of the highest saddle, from the surface before it", "eV": {"r²SCAN+rVV10": 1.63, "optB88-vdW": 1.55, "rev-vdW-DF2": 1.53, "RPBE": 1.76}, "agreement": "The slab's 3 methods with dispersion agree on the sign, and span 0.10 eV, or 6% of r²SCAN+rVV10's value. RPBE, without dispersion, has the same sign as r²SCAN+rVV10."}, {"quantity": "reaction energy with all the products on the surface, from the surface before it", "eV": {"r²SCAN+rVV10": 1.22, "optB88-vdW": 1.15, "rev-vdW-DF2": 1.18, "RPBE": 1.17}, "agreement": "The slab's 3 methods with dispersion agree on the sign, and span 0.07 eV, or 6% of r²SCAN+rVV10's value. RPBE, without dispersion, has the same sign as r²SCAN+rVV10."}, {"quantity": "reaction energy with the by-product in the gas, from the surface before it", "eV": {"r²SCAN+rVV10": 2.44, "optB88-vdW": 2.69, "rev-vdW-DF2": 2.28, "RPBE": -0.14}, "agreement": "The slab's 3 methods with dispersion agree on the sign, and span 0.41 eV, or 17% of r²SCAN+rVV10's value. RPBE, without dispersion, has the opposite sign to r²SCAN+rVV10."}, {"quantity": "desorption energy of the by-product, which includes the surface's relaxation afterwards, with no barrier searched for", "eV": {"r²SCAN+rVV10": 1.21, "optB88-vdW": 1.54, "rev-vdW-DF2": 1.1, "RPBE": -1.32}, "agreement": "The slab's 3 methods with dispersion agree on the sign, and span 0.44 eV, or 36% of r²SCAN+rVV10's value. RPBE, without dispersion, has the opposite sign to r²SCAN+rVV10."}], "states": [{"state": "the saddle", "is": "a saddle", "energy_eV": 1.63, "lengths_Å": {"H175–S161": 1.59, "S161–C160": 3.37, "C159–H175": 1.43}, "angles_deg": {"C160–S161–H175": 29, "C159–H175–S161": 163}, "imaginary_wavenumber_per_cm": 910, "bonded_neighbours_Å": {"C159": "H176 1.09, C160 1.37, C158 1.51", "C160": "H178 1.08, H177 1.09, C159 1.37", "S161": "H175 1.59, Ru99 2.25, Ru98 2.30, Ru78 2.37", "H175": "S161 1.59"}, "bader_charges_e": {"C159": -0.09, "C160": -0.08, "S161": -0.54, "H175": 0.17}, "work_function_eV": 2.76, "dipole_e_Å": 2.05, "other_bonds_since_the_reactants": "Ru78–S161 formed, and Ru94–S161 parted"}, {"state": "the path's end", "is": "a minimum", "energy_eV": 1.22, "lengths_Å": {"H175–S161": 1.38, "S161–C160": 3.38, "C159–H175": 2.83}, "bonded_neighbours_Å": {"C159": "H176 1.09, C160 1.33, C158 1.49", "C160": "H178 1.08, H177 1.09, C159 1.33", "S161": "H175 1.38, Ru99 2.25, Ru78 2.32, Ru98 2.33", "H175": "S161 1.38"}, "bader_charges_e": {"C159": -0.05, "C160": -0.06, "S161": -0.37, "H175": 0.0}, "work_function_eV": 2.79, "dipole_e_Å": 2.03, "other_bonds_since_the_reactants": "Ru78–S161 formed, and Ru94–S161 parted"}, {"state": "the surface after the step", "is": "a minimum", "lengths_Å": {"H175–S161": 1.37}, "bonded_neighbours_Å": {"S161": "H175 1.37, Ru99 2.31, Ru78 2.40", "H175": "S161 1.37"}, "bader_charges_e": {"S161": -0.32, "H175": -0.03}, "work_function_eV": 2.83, "dipole_e_Å": 2.0, "other_bonds_since_the_reactants": "Ru78–S161 formed, and Ru94–S161 and Ru98–S161 parted"}]}], "rates": {"about": "Rates are by transition-state theory, from each named method's energies on r²SCAN+rVV10's structures, with a value for each temperature. The spread is the range of the methods' logarithms. rev-vdW-DF2 and optB88-vdW are close kin, so their agreement shows little. Gases are ideal, with their translation, rigid rotation, symmetry number and spin. Calculated vibrations are r²SCAN+rVV10's harmonic ones, of the whole molecule and of the surface's light atoms that it engages. A small imaginary one counts as real, and any under 50 cm⁻¹ is raised to that. Estimated vibrations come from a rule of ours, which turns a gas's rigid motions into soft vibrations and is fitted to calculated ones, so their prefactors are only typical ones. On 919 calculated states, most of them outside that fit, it misses the free energy's thermal part by 12% on average (about 13-fold in a rate at 280 °C), and by far more with bulky ligands, so it's shifted to match a like calculated state where there is one. Every site is taken to cover 0.2 nm², to match the calculated one, to ignore its neighbours and to trap each molecule that strikes it while it's empty. Desorption follows from that by detailed balance. “At once” marks a constant over kT/h, about 10¹³ s⁻¹, where this theory fails and no spread is given. A reaction's rate is how fast an unreacted site is converted for good, if that were its only reaction. A product can fall back until its by-product leaves, or until a further step uses it up, which is assumed to take a second. Only the time that a site spends unreacted is counted, so a rate can exceed that step's. A layer's group that leaves as a molecule counts as lost only once it's in the gas. Tunnelling, other conformers and a weakly bound molecule's free gliding are left out, so the spread isn't the whole error. These are single steps on an ideal face, and not rates of growth.", "celsius": [150, 250, 350, 450], "reactions": [{"equation": "C₈H₁₇S* → C₈H₁₇* + S*", "note": "By r²SCAN+rVV10 at 150 °C its product mostly falls back, so its rate rests on the assumed further step, and would be higher if that is quicker, as when its parts move apart on the metal or one of them desorbs.", "vibrations": "calculated and estimated", "over_its_transition_state": {"log10_prefactor_per_second_at_250_C": 13.3, "arrhenius_activation_energy_eV_at_250_C": {"r²SCAN+rVV10": 0.76, "rev-vdW-DF2": 0.66, "optB88-vdW": 0.66}, "log10_rate_constant_per_second": {"r²SCAN+rVV10": [4.2, 6.0, 7.1, 8.0], "rev-vdW-DF2": [5.4, 6.9, 7.9, 8.7], "optB88-vdW": [5.4, 6.9, 8.0, 8.7], "spread": [1.2, 0.9, 0.9, 0.7]}}, "log10_reverse_rate_constant_per_second": {"r²SCAN+rVV10": [9.4, 10.2, 10.7, 11.1], "rev-vdW-DF2": [9.7, 10.4, 10.9, 11.3], "optB88-vdW": [9.1, 10.0, 10.5, 11.0], "spread": [0.6, 0.4, 0.4, 0.3]}, "log10_rate_of_first_reaching_its_product_per_site_per_second": {"r²SCAN+rVV10": [4.2, 6.0, 7.1, 8.0], "rev-vdW-DF2": [5.4, 6.9, 7.9, 8.7], "optB88-vdW": [5.4, 6.9, 8.0, 8.7], "spread": [1.2, 0.9, 0.9, 0.7]}, "log10_rate_per_site_per_second_if_it_were_the_only_reaction": {"r²SCAN+rVV10": [-5.2, -4.2, -3.6, -3.1], "rev-vdW-DF2": [-4.3, -3.5, -3.0, -2.6], "optB88-vdW": [-3.7, -3.0, -2.6, -2.3], "spread": [1.5, 1.2, 1.0, 0.8]}}, {"equation": "C₈H₁₇S* → C₈H₁₆ + SH*", "vibrations": "estimated", "over_its_transition_state": {"log10_prefactor_per_second_at_250_C": 13.3, "arrhenius_activation_energy_eV_at_250_C": {"r²SCAN+rVV10": 1.55, "rev-vdW-DF2": 1.45, "optB88-vdW": 1.47}, "log10_rate_constant_per_second": {"r²SCAN+rVV10": [-5.1, -1.6, 0.8, 2.5], "rev-vdW-DF2": [-3.9, -0.7, 1.6, 3.2], "optB88-vdW": [-4.2, -0.9, 1.4, 3.1], "spread": [1.2, 0.9, 0.8, 0.7]}}, "log10_reverse_rate_constant_per_second": {"r²SCAN+rVV10": [8.8, 9.7, 10.3, 10.7], "rev-vdW-DF2": [9.4, 10.1, 10.7, 11.1], "optB88-vdW": [8.8, 9.7, 10.3, 10.8], "spread": [0.6, 0.4, 0.4, 0.4]}, "desorption_of_its_by_product": {"log10_prefactor_per_second_at_250_C": 18.3, "arrhenius_activation_energy_eV_at_250_C": {"r²SCAN+rVV10": 1.17, "rev-vdW-DF2": 1.06, "optB88-vdW": 1.49}, "log10_rate_constant_per_second": {"r²SCAN+rVV10": [4.3, 7.0, 8.8, 10.1], "rev-vdW-DF2": [5.6, 8.1, 9.7, 10.9], "optB88-vdW": [0.5, 3.9, 6.2, 7.9], "spread": [5.1, 4.2, 3.5, 3.0]}}, "log10_rate_per_site_per_second_if_it_were_the_only_reaction": {"r²SCAN+rVV10": [-9.6, -4.3, -0.7, 1.8], "rev-vdW-DF2": [-7.7, -2.7, 0.6, 2.8], "optB88-vdW": [-12.5, -6.6, -2.7, 0.2], "spread": [4.8, 3.9, 3.3, 2.6]}}]}, "notes_on_the_results": {"doubts": ["The layer is crowded, in that its weakest molecule gains 1.1 eV less than a lone one in r²SCAN+rVV10. Any one molecule's loss can relieve that, so a fast loss may only thin the layer.", "In C₈H₁₇S* → C₈H₁₇* + S* nothing was followed to the gas. Its products lie where the path ended, which may be far above their lowest places. So the molecule may decompose nearly as fast as it crosses that top."]}, "run_times": ["r²SCAN+rVV10 relaxation, with the learned potential PET-MAD choosing the steps, 2 runs (310 to 334 atoms): 275 to 1,173 s each on 32 vCPUs (Intel Xeon).", "r²SCAN+rVV10 single point, with a search for lower electronic states, 8 runs (310 to 334 atoms): 1,305 to 2,614 s each on 32 vCPUs (AMD EPYC, Intel Xeon).", "search for the step's paths with the learned potential PET-MAD and D3(BJ), 2 runs (334 atoms): 4,068 to 12,728 s each on 32 vCPUs (AMD EPYC).", "r²SCAN+rVV10 search for saddles and their ends in the DFT code, with the learned potential PET-MAD choosing the steps, 2 runs (334 atoms): 2,188 to 4,866 s each on 32 vCPUs (AMD EPYC).", "rev-vdW-DF2 single point, with a search for lower electronic states (334 atoms): 710 s on 32 vCPUs (Intel Xeon).", "optB88-vdW single point, with a search for lower electronic states (334 atoms): 661 s on 32 vCPUs (AMD EPYC).", "RPBE single point, with a search for lower electronic states (334 atoms): 1,688 s on 32 vCPUs (Intel Xeon).", "rev-vdW-DF2 single points on 2 structures in the DFT code, with a search for lower electronic states (334 atoms): 1,408 s on 32 vCPUs (Intel Xeon).", "optB88-vdW single points on 2 structures in the DFT code, with a search for lower electronic states (334 atoms): 1,279 s on 32 vCPUs (AMD EPYC).", "RPBE single points on 2 structures in the DFT code, with a search for lower electronic states (334 atoms): 3,169 s on 32 vCPUs (Intel Xeon).", "r²SCAN+rVV10 relaxation of a molecule in the DFT code, with the learned potential PET-MAD choosing the steps (24 atoms): 53 s on 8 vCPUs (AMD EPYC).", "r²SCAN+rVV10 single point of a molecule in the DFT code, with a search for lower electronic states (24 atoms): 49 s on 8 vCPUs (AMD EPYC).", "rev-vdW-DF2 single point of a molecule in the DFT code, with a search for lower electronic states (24 atoms): 83 s on 8 vCPUs (Intel Xeon).", "optB88-vdW single point of a molecule in the DFT code, with a search for lower electronic states (24 atoms): 43 s on 8 vCPUs (Intel Xeon).", "RPBE single point of a molecule in the DFT code, with a search for lower electronic states (24 atoms): 41 s on 8 vCPUs (Intel Xeon).", "rev-vdW-DF2 single points on 3 structures in the DFT code, with a search for lower electronic states (334 atoms): 3,017 s on 32 vCPUs (Intel Xeon).", "optB88-vdW single points on 3 structures in the DFT code, with a search for lower electronic states (334 atoms): 1,853 s on 32 vCPUs (Intel Xeon).", "RPBE single points on 3 structures in the DFT code, with a search for lower electronic states (334 atoms): 3,087 s on 32 vCPUs (Intel Xeon).", "r²SCAN+rVV10 force constants by finite differences in the DFT code, 2 runs (334 atoms): 2,967 to 3,694 s each on 32 vCPUs (Intel Xeon)."]}